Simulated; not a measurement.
{"formula": "K2Si4O9", "space_group": "P6_3/m", "property": "relaxed structure and formation energy", "method": {"name": "r²SCAN", "program": "dft", "known_error": "On oxides and halides in our tests, it missed measured formation enthalpies by 0.07 eV per atom and volumes by 1% on average. Its competing phases and elements may have used any of our builds. Put on one zero, their energies agreed within 0.13 meV per atom in nine of ten, but about one magnetic run in fifty ended in another state."}, "notes": ["A learned potential took the relaxation's first steps, and DFT finished it. No distortion of lower symmetry was looked for, except any that an order of spins or orbitals brings, so the crystal may be unstable against one.", "The hull is built from a list of measured and predicted phases of these elements, in the same method. Most of those were relaxed by a learned potential and then loosely by DFT, which in a few left the potential's cell as it was.", "A label such as Si1 counts that element's sites, in the structure's order.", "The measured crystal that matches it was made under high pressure, and may be only metastable at normal pressure.", "The formation energy is relative to bcc K, diamond Si and O₂ molecules.", "The gap in r²SCAN is typically 20 to 30% too narrow, by our tests."], "values": {"formation_energy_eV_per_atom": -2.862, "energy_above_hull_meV_per_atom": 0, "cohesive_energy_eV_per_atom": 5.92, "band_gap_eV": 5.57, "gap_is_direct": false, "least_direct_gap_eV": 5.89, "density_g_per_cm3": 3.08, "volume_Å3_per_atom": 12.04, "magnetic_order": "none", "dimensions_of_bonding": 3, "is_polar": false, "nearest_neighbours_Å": {"Si–O": 1.6, "K–O": 2.78}, "neighbours": {"K": "12 O at 2.78 to 3.30 Å", "Si1": "6 O at 1.78 Å [SiO₆ octahedron]", "Si2": "4 O (2 at 1.60, 1 at 1.65 and 1 at 1.66 Å) [SiO₄ tetrahedron, angles 104 to 119°]", "O1": "2 Si at 1.65 and 1.66 Å (134° apart) and 4 K (2 at 2.98 and 2 at 3.30 Å)", "O2": "2 Si at 1.60 and 1.78 Å (142° apart) and 2 K at 2.78 and 3.00 Å"}, "shortest_distances_of_other_pairs_Å": {"Si–Si": 3.05, "K–Si": 3.41, "K–K": 3.68}, "lowest_mixture_of_other_formulas": [{"formula": "K2Si7O15", "space_group": "Cc", "share_of_atoms": 0.64, "formation_energy_eV_per_atom": -2.923, "structure_is_by_analogy": true}, {"formula": "K2Si2O5", "space_group": "P2_1/c", "share_of_atoms": 0.36, "formation_energy_eV_per_atom": -2.738, "structure_is_by_analogy": true}], "energy_above_that_mixture_meV_per_atom": -6}, "measured": ["Measured at an unlisted temperature: a = 6.612 Å and c = 9.510 Å (Swanson and Prewitt, American Mineralogist 68, 581, 1983; COD 9000877). That crystal was made under high pressure. The relaxed volume is 0.3% larger. In the measured cell, the relaxed fractional coordinates put every atom within 0.02 Å of its measured place.", "Measured on K2Si4O9 (amorphous): density 2.387 g/cm³.", "Measured on K2Si4O9 (phase not stated): density 2.335 g/cm³.", "Measured on K2Si4O9 (β): formation enthalpy -4330.4 kJ/mol, or -2.9921 eV/atom (298 K).", "Measured on K2Si4O9 (phase not stated): formation enthalpy -1035 kcal/mol (298 K, crystalline, from the elements).", "Measured: volume 12.00 Å³/atom (diffraction)."], "structure": {"cell": {"a": 6.615, "c": 9.532}, "sites": [["K", "4f", "1/3", "2/3", 0.0569], ["Si", "2b", 0, 0, 0], ["Si", "6h", 0.3652, 0.1307, 0.25], ["O", "6h", 0.4907, 0.4173, 0.25], ["O", "12i", 0.0212, 0.7896, 0.6061]], "relaxed_in": "r²SCAN", "before_relaxation": {"source": "a measured one from the Crystallography Open Database", "space_group": "P6_3/m", "cell": {"a": 6.612, "c": 9.51}, "sites": [["K", "4f", "1/3", "2/3", 0.0578], ["Si", "2b", 0, 0, 0], ["Si", "6h", 0.3653, 0.1319, 0.25], ["O", "6h", 0.4915, 0.4181, 0.25], ["O", "12i", 0.023, 0.7909, 0.6061]]}}, "notes_on_the_results": {"notes": ["Through its 6 O, Si1 shares corners with 6 Si (Si–O–Si 142°). Through its 4 O, Si2 shares corners with 4 Si (Si–O–Si 134 to 142°). That count leaves out K.", "The K₂Si₂O₅ in the mixture lies 4 meV per atom below a measured form, which is in space group Cc (COD 2003026).", "Another structure of this formula, one from the Materials Project in space group P-1, lies 2 meV per atom above the crystal, which counts as a tie, and its volume is about 31% larger.", "The relaxed crystal is itself among the listed phases, one from the Materials Project, and the Materials Project or the COD lists a sample in its space group.", "No moments survive from a start with parallel spins.", "The band gap is indirect, from M to Γ. The least direct gap lies at Γ."]}, "run_times": {"relaxation_and_ground_state": ["The learned potential PET-MAD, first guess at the structure, which DFT may not use (30 atoms): 11 s on 4 vCPUs (AMD EPYC).", "r²SCAN single point (30 atoms, 48 k-points, spin-polarised): 12 s on 4 vCPUs (AMD EPYC 9R45).", "r²SCAN single point (30 atoms, 144 k-points): 7 s on 16 vCPUs (AMD EPYC).", "r²SCAN relaxation (30 atoms, 48 k-points, 4 steps): 14 s on 4 vCPUs (Intel Xeon 6975P-C).", "r²SCAN single point with band energies, 2 runs (30 atoms, 48 k-points): 21 s (bands at 24 k-points) and 29 s (bands at 59 k-points) on 4 vCPUs (Intel Xeon).", "Together these used 7.7 vCPU-minutes."]}}